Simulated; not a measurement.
{"formula": "HfC", "space_group": "Fm-3m", "property": "the elastic constants, and the bulk, shear and Young's moduli, in a hybrid", "method": {"name": "small strains in a hybrid, starting from the crystal as relaxed in HSEsol", "program": "dft", "run_in": "HSEsol", "as_run": ["The DFT code strained the relaxed crystal in HSEsol. Its stresses are corrected for a coarse k-mesh by runs of r²SCAN. r²SCAN has next to no gap there, so that correction is rough."], "in_general": "The crystal is strained slightly along each independent direction, in the hybrid that relaxed it and its own magnetic order. Each cell's atoms are relaxed on a coarse k-mesh, and r²SCAN's change of stress on a fine one corrects for that, except in a magnetic or correlated insulator, or where a strain nearly closes r²SCAN's gap. The moduli are Hill's means at 0 K. The DFT code relaxes the crystal and each strained cell's atoms, and gives the stresses. Our own scripts combine them and fit the constants."}, "caution": "Some of these results are doubtful; see the notes after them.", "structure": {"cell": {"a": 4.612}, "sites": [["Hf", "4a", 0, 0, 0], ["C", "4b", 0.5, 0.5, 0.5]], "relaxed_in": "HSEsol", "starting_structure": "a calculated one from the Materials Project"}, "values": {"bulk_modulus_in_GPa": 258, "shear_modulus_in_GPa": 209, "Young's_modulus_in_GPa": 493}, "notes_on_the_results": {"notes": ["The DFT code strained the relaxed crystal in HSEsol. Its stresses are corrected for a coarse k-mesh by runs of r²SCAN. r²SCAN has next to no gap there, so that correction is rough.", "Elastic constants in GPa (atoms relaxed under strains of about 2%): C₁₁ = 561, C₁₂ = 106, C₄₄ = 197.", "A polycrystal, by Hill's mean: bulk modulus 258 GPa, shear modulus 209 GPa, Young's modulus 493 GPa, Poisson's ratio 0.18.", "With 2,744 k-points on the coarse mesh in place of 1,728, the bulk and shear moduli are 258 and 208 GPa, and single strains' stiffnesses move by up to 1%.", "Held at the hybrid's lattice and not its own, and with its atoms relaxed, r²SCAN gives a bulk modulus of 264 GPa and a shear modulus of 203 GPa."], "on_the_method": {"caveats": ["With 2,744 k-points on the coarse mesh in place of 1,728, the bulk and shear moduli are 258 and 208 GPa, and single strains' stiffnesses move by up to 1%."]}}, "run_times": {"this_calculation": ["r²SCAN relaxation in a fixed cell for the elastic constants (2 atoms, 25×25×25 k-mesh, 1 step): 5 s on 4 vCPUs (AMD EPYC).", "r²SCAN relaxation in a fixed cell for the elastic constants, 2 runs (2 atoms, 25×25×25 k-mesh, 1 step): 9 to 23 s each on 16 vCPUs (AMD EPYC).", "HSEsol relaxation in a fixed cell for the elastic constants, 2 runs (2 atoms, 12×12×12 k-mesh, 1 step): 52 to 69 s each on 16 vCPUs (AMD EPYC).", "r²SCAN single point for the elastic constants, 6 runs (2 atoms): from 2 s (12×12×12 k-mesh) to 15 s (25×25×25 k-mesh) on 4 vCPUs, summing to 44 s.", "HSEsol single point for the elastic constants, 2 runs (2 atoms, 14×14×14 k-mesh): 2.6 to 3.5 min each on 16 vCPUs.", "Together these used 2.3 vCPU-hours."]}}